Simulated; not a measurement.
{"formula": "FeNi4Ga", "space_group": "C2/m", "property": "altermagnetism and spin splitting", "method": {"name": "r²SCAN", "program": "dft", "known_error": "Its classing of a given order agreed with a second analysis for all 137 antiferromagnets in our tests, so it is as sure as the calculated order and structure."}, "notes": ["The remaining notes are on the crystal's structure and ground state.", "r²SCAN puts the magnetic metals Cr, Fe and Co too low in energy beside many of their compounds, so one that has been made can seem unstable, most of all where that element is among its competing phases.", "r²SCAN can give a metal moments that are too large, or that the real one lacks, and can choose the wrong order."], "caution": "The crystal's structure or ground state is in some doubt; see the notes after the results.", "values": {"is_altermagnet": false, "largest_spin_moment_within_a_sphere_μB": 3.08}, "structure": {"cell": {"a": 8.373, "b": 2.598, "c": 6.735, "beta": 113.49}, "sites": [["Fe", "2a", 0, 0, 0], ["Ni", "4i", 0.3322, 0, 0.1641], ["Ni", "4i", 0.3364, 0, 0.6704], ["Ga", "2c", 0, 0, 0.5]], "relaxed_in": "r²SCAN", "starting_structure": "a calculated one from the Alexandria database"}, "ground_state": {"method": "r²SCAN", "program": "dft", "energy_above_hull_meV_per_atom": 81, "magnetic_order": "antiferromagnetic", "kind_of_order_is_decided_in_this_method": false}, "notes_on_the_results": {"notes": ["In the calculated order, spins are parallel out to 4.21 Å, and opposed in all of the Ni1–Ni1 pairs at 4.27 Å and in none of the Fe–Fe pairs at 4.38 Å. That leaves out the Ni atoms with smaller moments. An element's sites are numbered as they come in the structure. The real crystal's pattern can be another.", "It isn't an altermagnet, since a translation takes one spin's atoms to the other's, which makes the two spins' bands the same at every k-point. None of the orders that were searched is one.", "The remaining notes are on the crystal's structure and ground state.", "The magnetic order is undecided, since the lowest states are too close to rank with confidence."]}}